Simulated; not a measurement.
{"formula": "FrBiMnCl6", "space_group": "P312", "property": "magnetic ground state among collinear orders", "method": {"name": "r²SCAN+U+rVV10 (U = 1.7 eV on Mn)", "program": "dft", "known_error": "On oxides and halides with a U in our tests, it told rightly whether a magnet has a net moment or is an antiferromagnet in 158 of 184, missed measured ordered moments by 0.3 μB on average, and gave an order to 10 of 11 that really have none."}, "notes": ["The moments are spins alone, and a site's is that within a sphere whose radius is about 0.4 of its atom's shortest bond.", "The values with spin–orbit coupling rest on a further run, with no atom moved and the spins started along c. All the others leave it out.", "Nearly all the compounds of Fr from which the hull is built are copies of like elements' compounds, so a missing competing phase is likelier than usual.", "In our tests on five chlorides and bromides, the gap in r²SCAN with a U was up to 1.5 eV too narrow.", "With spin–orbit coupling a gap in r²SCAN+U+rVV10 is usually too narrow, so it needn't be nearer the real one than the gap without."], "caution": "Some of these results are doubtful; see the notes after them.", "values": {"magnetic_order": "ferromagnetic", "kind_of_order_is_decided_in_this_method": false, "net_moment_μB_per_formula_unit": 5.0, "magnetisation_T": 0.18, "site_moments_μB": {"Mn": 4.5}, "with_spin_orbit": {"sizes_of_spin_moments_μB": {"Mn": 4.5}, "net_spin_moment_μB_per_formula_unit": 5.0}, "without_it_on_the_same_k_points": {"sizes_of_spin_moments_μB": {"Mn": 4.5}, "net_spin_moment_μB_per_formula_unit": 5.0}, "list_of_orders": [{"order": "spins opposed in 2/3 of the Mn–Mn pairs at 6.84 Å and none at 7.82 Å", "energy_meV_per_magnetic_atom": -0.2}, {"order": "spins opposed in 2/3 of the Mn–Mn pairs at 6.84 Å and all at 7.82 Å", "energy_meV_per_magnetic_atom": -0.2}, {"order": "spins opposed in none of the Mn–Mn pairs at 6.84 Å and all at 7.82 Å", "energy_meV_per_magnetic_atom": 0.0}, {"order": "parallel spins", "energy_meV_per_magnetic_atom": 0}]}, "structure": {"cell": {"a": 6.839, "c": 7.824}, "sites": [["Fr", "1a", 0, 0, 0], ["Bi", "1d", "1/3", "2/3", 0.5], ["Mn", "1f", "2/3", "1/3", 0.5], ["Cl", "6l", 0.3822, 0.0188, 0.3073]], "relaxed_in": "r²SCAN+U+rVV10 (U = 1.7 eV on Mn)", "starting_structure": "a guess, made by putting other elements into another crystal's structure, with its cell estimated from like compounds, by learned potentials and a fit to DFT's volumes"}, "ground_state": {"method": "r²SCAN+U+rVV10", "program": "dft", "energy_above_hull_meV_per_atom": 38}, "notes_on_the_results": {"notes": ["By their coarse meshes of k-points, the list's energies can be several meV off.", "The lowest orders that were compared lie within 1 meV per magnetic atom of each other, so in this method the crystal would order only below about 10 K, if at all, unless other pairs of spins couple more strongly.", "The magnetic order is undecided, since the lowest states are too close to rank with confidence. One of them has opposed spins and no net moment, and the values are for another.", "No state is clearly lower than this one, of those found from four collinear starts. The list's distances and energies, per Mn, are from rougher runs with fewer k-points, on the structure relaxed from parallel spins. With the full k-points, and relaxed only where that promised a gain, the best other state lies 0.2 meV per Mn lower. That is so slight that parallel spins are shown by convention. The gap depends on the order: in r²SCAN+U+rVV10 and on the same k-points, another state, with opposed spins and no net moment, has a gap that is 0.07 eV wider."]}}